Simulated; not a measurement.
{"formula": "BaScPt2Ga2", "space_group": "P-3m1", "property": "relaxed structure and formation energy", "method": {"name": "r²SCAN", "program": "our DFT code", "known_error": "On alloys and other crystals with few anions or none in our tests, it missed measured formation enthalpies by 0.05 eV per atom and volumes by 1.5% on average. Its competing phases and elements may have used any of our builds. Put on one zero, their energies agreed within 0.13 meV per atom in nine of ten, but about one magnetic run in fifty ended in another state."}, "notes": ["A learned potential took the relaxation's first steps, and DFT finished it. No distortion of lower symmetry was looked for, except any that an order of spins or orbitals brings, so the crystal may be unstable against one.", "The values with spin–orbit coupling rest on a further run, with no atom moved. All the others leave it out. In our tests on six compounds, our DFT code and VASP differed by 0.01 eV per atom on average in the coupling's effect on the formation energy.", "The hull is built from a list of measured and predicted phases of these elements, in the same method. Most of those were relaxed by a learned potential and then loosely by DFT, which in a few left the potential's cell as it was.", "In our tests the cohesive energies of 22 transition metals missed by 0.4 eV per atom on average, and a compound carries its elements' errors in proportion.", "The states at the Fermi level are averaged over about 0.1 eV.", "Our list of phases has no other structure of this formula, so none was compared."], "values": {"formation_energy_eV_per_atom": -1.028, "energy_above_hull_meV_per_atom": 9, "cohesive_energy_eV_per_atom": 4.88, "band_gap_eV": 0.0, "states_at_fermi_level_per_eV_per_atom": 0.52, "unenhanced_sommerfeld_coefficient_mJ_per_K2_per_mol_of_atoms": 1.23, "density_g_per_cm3": 8.99, "volume_Å3_per_atom": 21.91, "magnetic_order": "none", "formation_energy_with_spin_orbit_eV_per_atom": -1.017, "band_gap_with_spin_orbit_eV": 0.0, "states_at_fermi_level_with_spin_orbit_per_eV_per_atom": 0.47, "dimensions_of_bonding": 3, "is_polar": false, "nearest_neighbours_Å": {"Pt–Ga": 2.56, "Sc–Pt": 2.91, "Ba–Ga": 3.55}, "neighbours": {"Ba": "6 Ga at 3.55 Å, 6 Pt at 3.57 Å and 2 Sc at 3.87 Å", "Sc": "6 Pt at 2.91 Å, 6 Ga at 2.92 Å and 2 Ba at 3.87 Å", "Pt": "4 Ga (3 at 2.56 and 1 at 2.79 Å), 3 Sc at 2.91 Å and 3 Ba at 3.57 Å", "Ga": "4 Pt (3 at 2.56 and 1 at 2.79 Å), 3 Sc at 2.92 Å and 3 Ba at 3.55 Å"}, "shortest_distances_of_other_pairs_Å": {"Pt–Pt": 3.76, "Ga–Ga": 3.81}, "lowest_mixture_of_other_formulas": [{"formula": "BaPtGa", "space_group": "P2_13", "share_of_atoms": 0.5, "formation_energy_eV_per_atom": -0.92, "structure_is_from": "OQMD"}, {"formula": "ScPtGa", "space_group": "Pnma", "share_of_atoms": 0.5, "formation_energy_eV_per_atom": -1.152, "structure_is_from": "the Materials Project"}], "energy_above_that_mixture_meV_per_atom": 9}, "structure": {"cell": {"a": 4.428, "c": 7.741}, "sites": [["Ba", "1a", 0, 0, 0], ["Sc", "1b", 0, 0, 0.5], ["Pt", "2d", "1/3", "2/3", 0.3218], ["Ga", "2d", "1/3", "2/3", 0.6821]], "relaxed_in": "r²SCAN", "before_relaxation": {"source": "a calculated one from the Alexandria database", "space_group": "P-3m1", "cell": {"a": 4.465, "c": 7.771}, "sites": [["Ba", "1a", 0, 0, 0], ["Sc", "1b", 0, 0, 0.5], ["Pt", "2d", "1/3", "2/3", 0.3213], ["Ga", "2d", "1/3", "2/3", 0.6835]]}}, "notes_on_the_results": {"notes": ["The formation energy is relative to bcc Ba, hcp Sc (ferromagnetic in r²SCAN, unlike the real metal; the moments lower that metal by about 40 meV per Sc atom), fcc Pt and α-Ga.", "No lower state came from starting with parallel or opposed spins."]}, "run_times": {"relaxation_and_ground_state": ["The learned potential PET-MAD, first guess at the structure, which DFT may not use (6 atoms): 10 s on 4 vCPUs (AMD EPYC).", "Our DFT code, r²SCAN single point, 7 runs: from 7 s (6 atoms, 288 k-points, light settings) to 21 s (12 atoms, 144 k-points, spin-polarised, light settings) on 4 vCPUs (AMD EPYC), summing to 86 s.", "Our DFT code, r²SCAN single point, 2 runs (12 atoms, 144 k-points, spin-polarised, light settings): 15 to 17 s each on 16 vCPUs (AMD EPYC).", "Our DFT code, r²SCAN relaxation (6 atoms, 375 k-points, 5 steps): 14 s on 4 vCPUs (AMD EPYC).", "Our DFT code, r²SCAN single point with band energies (6 atoms, 375 k-points, bands at 202 k-points): 19 s on 4 vCPUs (AMD EPYC).", "Our DFT code, r²SCAN single point with density of states (6 atoms, 196 k-points, 1,568-point k-mesh for the density of states): 15 s on 4 vCPUs (AMD EPYC).", "Our DFT code, r²SCAN+SOC single point with density of states (6 atoms, 196 k-points, 1,568-point k-mesh for the density of states): 15 s on 16 vCPUs (AMD EPYC).", "Together these used 22 vCPU-minutes."]}}